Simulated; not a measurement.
{"formula": "Cr", "space_group": "Im-3m", "property": "the elastic constants, and the bulk, shear and Young's moduli, in a hybrid", "method": {"name": "small strains in a hybrid, starting from the crystal as relaxed in PBE0", "program": "dft", "run_in": "PBE0", "as_run": ["There are no reliable elastic constants in PBE0. A cell loses over half of its gap, as it does where the electrons end in another state."], "in_general": "The crystal is strained slightly along each independent direction, in the hybrid that relaxed it and its own magnetic order. Each cell's atoms are relaxed on a coarse k-mesh, and r²SCAN's change of stress on a fine one corrects for that, except in a magnetic or correlated insulator, or where a strain nearly closes r²SCAN's gap. The moduli are Hill's means at 0 K. The DFT code relaxes the crystal and each strained cell's atoms, and gives the stresses. Our own scripts combine them and fit the constants."}, "caution": "Some of these results are doubtful; see the notes after them.", "structure": {"cell": {"a": 3.048}, "sites": [["Cr", "2a", 0, 0, 0]], "relaxed_in": "PBE0", "starting_structure": "a measured one from the Crystallography Open Database"}, "values": {"bulk_modulus_in_GPa": null, "shear_modulus_in_GPa": null, "Young's_modulus_in_GPa": null}, "notes_on_the_results": {"notes": ["There are no reliable elastic constants in PBE0. A cell loses over half of its gap, as it does where the electrons end in another state.", "A linear fit to the stresses all the same gives, in GPa, C₁₁ = 238, C₁₂ = 24.6, C₄₄ = 111 (atoms relaxed under strains of about 1%). Hill's mean of those gives a bulk modulus of 95.7 GPa and a shear modulus of 110 GPa. These numbers may be far off, and don't count as results."]}, "run_times": {"this_calculation": ["PBE0 relaxation in a fixed cell for the elastic constants, 3 runs (2 atoms, 1,458 k-points, spin-polarised, 1 step): 51 s to 3.3 min each on 16 vCPUs, summing to 5.9 min."]}}